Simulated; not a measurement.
{"formula": "TbB12", "space_group": "Fm-3m", "property": "Bader charges", "method": {"name": "r²SCAN, with Bader's analysis of the density", "program": "our DFT code", "known_error": "In our tests on ten compounds of lanthanides with 4f in the core, our DFT code's charge on the lanthanide was 0.03 to 0.08 e higher than VASP's, and no other element's differed by more."}, "notes": ["A Bader charge is not an oxidation state: in a salt it's usually smaller, and in an alloy it also counts how the atoms share the space.", "Our own script averages the atoms' charges, and gives any maximum of the density on a bond between two like atoms of a non-metal or metalloid to those atoms.", "Electrons between the atoms, as in an electride, count as an atom's unless the density has a maximum there.", "The remaining notes are on the crystal's structure and ground state.", "Tb is calculated as trivalent, with its 4f electrons held in the core, so their moment and levels are left out. Its PAW file is pslibrary's, regenerated with an added f projector that was set by agreement with VASP."], "values": {"mean_charges_e": {"Tb": 1.77, "B": -0.15}, "mean_basin_volumes_Å3": {"Tb": 13.5, "B": 7.7}}, "structure": {"cell": {"a": 7.497}, "sites": [["Tb", "4a", 0, 0, 0], ["B", "48i", 0.5, 0.1688, 0.1688]], "relaxed_in": "r²SCAN", "starting_structure": "a calculated one from the Materials Project"}, "ground_state": {"method": "r²SCAN", "program": "our DFT code", "energy_above_hull_meV_per_atom": 0, "magnetic_order_without_4f_moments": "none"}, "run_times": {"this_property": ["Our DFT code, r²SCAN single point with Bader charges (13 atoms, 1,024 k-points): 13 s on 4 vCPUs (AMD EPYC)."]}}